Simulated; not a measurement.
{"formula": "RbH2PO2", "space_group": "Pnma", "property": "point defect", "of": {"defect": "Cl on O's site"}, "method": {"name": "HSE06 supercell at one k-point, with the atoms held where r²SCAN left them after a search in PBEsol, and corrected for its size", "program": "VASP 6.6.1, with our DFT code for the band gap and the permittivities, and pydefect 0.10.1 for the correction"}, "notes": ["Charges from +1 to −1 were calculated, in a supercell of 48 atoms whose images lie 9.9 Å apart. There, at one mean-value k-point, away from Γ, VASP relaxed eleven defect structures with PBEsol, and then, with r²SCAN, the best at each charge that the defect held. A relaxation stops, often at its first step in the second functional, once it is predicted to gain under 4 meV more in the first or 8 meV in the second, and that gain is counted. One that runs out of steps may have up to 50 meV left. The size correction (after Kumagai and Oba) uses a static permittivity of 4.4 to 4.8 by axis.", "Only the nearest neighbours are listed, so longer bonds may be left out.", "The remaining notes are on the crystal's structure and ground state.", "The gap in r²SCAN is typically 20 to 30% too narrow, by our tests."], "caution": "Some of these results are doubtful; see the notes after them.", "values": {"host_band_gap_eV": 6.78, "stable_charges": [1, -1], "further_charges_may_be_stable": true, "transition_levels": [{"charges": "+1/-1", "above_valence_band_eV": 3.7, "below_conduction_band_eV": 3.08}]}, "structure": {"cell": {"a": 7.887, "b": 6.444, "c": 7.528}, "sites": [["Rb", "4c", 0.1293, 0.25, 0.1394], ["H", "4c", -0.0177, 0.25, 0.5547], ["H", "4c", 0.2613, 0.25, 0.5509], ["P", "4c", 0.1232, 0.25, 0.6725], ["O", "8d", 0.1251, 0.0492, 0.7746]], "relaxed_in": "r²SCAN", "starting_structure": "a measured one from the Crystallography Open Database"}, "ground_state": {"method": "r²SCAN", "program": "our DFT code", "energy_above_hull_meV_per_atom": 37, "magnetic_order": "none"}, "notes_on_the_results": {"notes": ["VASP then ran HSE06 on three of the defect's structures and on the perfect cell, with the atoms held. Those are the states that were stable in r²SCAN or might become so, and the hybrid hasn't tested any other charge. The valence-band top is the perfect cell's highest level, moved by r²SCAN's step from its k-point to the true top, and the gap of 6.8 eV is HSE06's by our DFT code.", "As the Fermi level rises through the gap, the defect's charge goes from +1 to −1. (+1/−1) lies 3.70 eV above the valence-band top and 3.08 eV below the conduction-band bottom. It takes more than one electron at once, but there the charge 0 lies 0.06 eV higher, so near that a negative U isn't shown.", "Counting from the valence-band top, the study from r²SCAN's energies, in the same gap, has (+1/0) at 3.61 eV; (0/−1) at 3.64 eV.", "At a charge of +1, it has 1 P at 2.02 Å, where O had 1 P at 1.51 Å, and lies 0.4 Å off the site, and one H atom has moved 0.7 Å away from the defect's site. At a charge of −1, it has 4 H at 2.62 to 2.92 Å, 2 Rb at 2.99 to 3.02 Å, 1 P at 3.05 Å and 2 O at 3.22 to 3.45 Å, where O had 1 P at 1.51 Å, 1 H at 2.38 Å, 1 O at 2.59 Å and 2 Rb at 2.92 to 3.04 Å, and lies 1.2 Å off the site, and one H atom has moved 1.2 Å away from the defect's site.", "At a charge of 0 and −1 at least one starting structure didn't settle, or rearranged the whole cell, and is left out.", "HSE06 often makes so wide a gap too narrow, by a few tenths of an eV or, in the widest, by over 2 eV, so levels may lie further from one edge or both than is given, and one just inside the true gap may be missed."], "on_the_method": {"known_error": "Twenty donors' levels were 0.13 eV from measured ones on average, but the eight deeper than 0.1 eV were 0.3 off and the worst 1.2."}}, "run_times": {"this_property": ["Our DFT code, r²SCAN single point (24 atoms, 36 k-points): 13 s on 4 vCPUs (Intel Xeon).", "Our DFT code, HSE06 single point with band energies (24 atoms, 3×3×3 k-mesh, bands at 5 k-points): 2.6 min on 16 vCPUs (Intel Xeon).", "Our DFT code, r²SCAN single point with band energies (24 atoms, 54 k-points, bands at 4 k-points): 18 s on 4 vCPUs (Intel Xeon).", "Our DFT code, r²SCAN DFPT Γ-point phonons, permittivity and Born charges with their ground state (24 atoms, 36 k-points, further k-points of its own for the field's response): 31 s on 16 vCPUs (AMD EPYC).", "pydefect, finite-size charge corrections, 13 runs: 2 to 4 s each on 4 vCPUs, summing to 33 s.", "Its runs, timed or not, include those on the perfect crystal, and the semilocal search for the defect's structures."]}}